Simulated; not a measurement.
{"material": "Ba₀.₅Sr₀.₅TiO₃/Sr₀.₅Ca₀.₅SnO₃ on Ba₀.₅Sr₀.₅TiO₃(001)", "family": "junctions of perovskite oxides", "design": {"substrate": "Ba0.5Sr0.5TiO3", "face": "001", "first": "Ba0.5Sr0.5TiO3", "second": "Sr0.5Ca0.5SnO3"}, "junction": "Ba₀.₅Sr₀.₅TiO₃/Sr₀.₅Ca₀.₅SnO₃ on Ba₀.₅Sr₀.₅TiO₃(001)", "structure": "perovskite", "substrate": "Ba₀.₅Sr₀.₅TiO₃", "face": "(001)", "method": {"program": "dft", "version": "0.2.0 for most permittivities and relaxations of superlattices", "settings": "PAW at 520 eV. Each layer is relaxed in r²SCAN as a strained bulk crystal. Its band edges are those of a dielectric-dependent hybrid, which is PBE0 with its share of exact exchange set once to the inverse of the layer's electronic permittivity in r²SCAN. r²SCAN adds the shifts from a finer k-mesh and from spin–orbit coupling. The potentials at the atoms of an r²SCAN superlattice line up the two layers, whose middles are held while the interfaces relax, and the barriers are the mean of its two interfaces'."}, "check_against_measurements": {"summary": "The barrier for holes was compared with five measured junctions (Schafranek et al., 2011; Treske et al., 2015; Baniecki et al., 2017; Kim et al., 2019; Hoffmann et al., 2026), which are too few for a verdict. Two of the five are photoemission values that their authors think 0.3 and 0.4 eV too small, and two more junctions were left out since laboratories disagree. Its mean error was 0.58 eV in a value, more than the measured values' mean size of 0.34 eV, and 0.43 eV in a change between two junctions, which beats predicting no change (0.73 eV) only through one of the five. Two barriers calculated as 1.1 eV were measured as 0.16 and 0.30 eV, and one calculated as −0.54 eV as 0.15 eV. HSE06, which hadn't been chosen beforehand, did better on the same five, with 0.37 eV in a value and 0.16 eV in a change. The barrier for electrons did worse than predicting no change, with a mean error of 1.2 eV on six junctions, whose values were derived from valence offsets and gaps, or from tunnelling fits that their authors call underestimates (Kim et al., 2017 and 2019; Cho et al., 2021). Alloys and the gaps are unchecked.", "properties": {"barrier for holes": {"bar": "missed, with too few cases, an error in a change of 0.43 eV, against a bar of 0.35 and 0.73 for predicting no change, and an error in a value of 0.58 eV, against a bar of 0.17", "least_change_taken_as_resolved": "0.75 eV"}}, "failed": {"barrier for electrons": "an error in a change of 0.83 eV, against a bar of 0.13 and 0.27 for predicting no change"}}, "warnings": "An alloy is one small ordered cell, the interfaces are undoped, and the atoms don't vibrate. Whether a layer could be grown, or would relax its strain, separate or take another structure, is untested. Each bulk layer keeps a centre of inversion, so a ferroelectric is calculated unpolarised. The superlattice's free planes can polarise. In five junctions with a titanate, barring their moves in the plane changed the r²SCAN line-up by up to 0.05 eV. Relaxed in the DFT code's r²SCAN, eleven alloys' lattice constants lay from 0.1% below to 0.8% above the interpolated ones, so an alloy's strains can be out by that much. Two B cations in equal amounts are in rock-salt order, whose gap may be far from a random alloy's. The layers share an AO plane at one interface and a BO₂ plane at the other, and the barriers are the mean of the two. Those planes leave no charge even where the cations' valences differ, so any electron gas is left out.", "definitions": "The barrier for electrons is the second layer's conduction edge less the first's, and that for holes is the first's valence edge less the second's. Of the four methods, the last is the result, and the only one that the check against measurements speaks of. The substrate only sets the lattice in the plane. Strain is positive under tension, against a lattice that in an alloy is interpolated linearly between calculated ones.", "barriers_from_the_first_layer_into_the_second_eV": {"r²SCAN": {"electrons": 0.513, "holes": 0.383}, "HSE06": {"electrons": 0.28, "holes": 0.498}, "dielectric-dependent hybrid": {"electrons": 0.533, "holes": 0.997}, "that hybrid with spin–orbit coupling": {"electrons": 0.546, "holes": 1.004}}, "calculated_alignment": "straddling (type I)", "layers": [{"material": "Ba₀.₅Sr₀.₅TiO₃", "is_an_ordered_model_of_an_alloy": true, "strains_along_the_cell_vectors_in_the_plane_percent": [0.0, 0.0], "principal_strains_in_the_plane_percent": [-0.0, -0.0], "strain_along_the_growth_percent": -0.02, "mean_bonds_A": {"Ti–O": 1.975}, "mean_B_O_B_angles_degrees": {"in the plane": 178.2, "across the plane": 180.0}, "electronic_permittivity_r2scan": 5.85, "share_of_exact_exchange": 0.171, "orbitals_of_the_edges_r2scan": {"valence": {"O 2p": 0.999}, "conduction": {"Ti 3d": 0.999}}, "gap_eV": {"r²SCAN": 2.213, "HSE06": 3.275, "dielectric-dependent hybrid": 3.302, "that hybrid with spin–orbit coupling": 3.286}, "structure_before_relaxing_A": {"symbols": ["O", "O", "O", "O", "O", "O", "O", "O", "O", "O", "O", "O", "Ti", "Ti", "Ti", "Ti", "Ba", "Sr", "Ba", "Sr"], "cell": [[5.586, 0.0, 0.0], [0.0, 5.586, 0.0], [0.0, 0.0, 7.9]], "positions": [[1.25685, 1.53615, -0.197495], [4.04985, 1.25685, 0.197495], [1.53615, 4.32915, -0.197495], [4.32915, 4.04985, 0.197495], [0.279307, 0.0, 1.975], [2.513693, 2.793, 1.975], [1.25685, 1.53615, 4.147495], [4.04985, 1.25685, 3.752505], [1.53615, 4.32915, 4.147495], [4.32915, 4.04985, 3.752505], [-0.279307, 0.0, 5.925], [3.072307, 2.793, 5.925], [0.0, 0.0, 0.0], [2.793, 2.793, 0.0], [0.0, 0.0, 3.95], [2.793, 2.793, 3.95], [2.793, 0.0, 1.975], [0.0, 2.793, 1.975], [2.793, 0.0, 5.925], [0.0, 2.793, 5.925]]}, "structure_after_relaxing_A": {"symbols": ["O", "O", "O", "O", "O", "O", "O", "O", "O", "O", "O", "O", "Ti", "Ti", "Ti", "Ti", "Ba", "Sr", "Ba", "Sr"], "cell": [[5.586, 0.0, 0.0], [0.0, 5.586, 0.0], [0.0, 0.0, 7.898296]], "positions": [[1.375028, 1.418006, 7.898141], [4.211375, 1.418339, 0.000289], [1.374625, 4.167661, 7.898007], [4.210972, 4.167994, 0.000155], [0.000126, -0.000227, 1.974574], [2.79262, 2.793185, 1.974574], [1.375028, 1.418006, 3.949303], [4.211375, 1.418339, 3.948859], [1.374625, 4.167661, 3.949437], [4.210972, 4.167994, 3.948993], [5.585874, 0.000227, 5.923722], [2.79338, 2.792815, 5.923722], [-0.0, -0.0, 0.0], [2.793, 2.793, 0.0], [-0.0, -0.0, 3.949148], [2.793, 2.793, 3.949148], [2.792958, -7.7e-05, 1.974574], [1.8e-05, 2.792976, 1.974574], [2.793042, 7.7e-05, 5.923722], [-1.8e-05, 2.793024, 5.923722]]}}, {"material": "Sr₀.₅Ca₀.₅SnO₃", "is_an_ordered_model_of_an_alloy": true, "strains_along_the_cell_vectors_in_the_plane_percent": [-1.27, -1.27], "principal_strains_in_the_plane_percent": [-1.27, -1.27], "strain_along_the_growth_percent": 1.22, "mean_bonds_A": {"Sn–O": 2.054}, "mean_B_O_B_angles_degrees": {"in the plane": 150.9, "across the plane": 153.8}, "electronic_permittivity_r2scan": 3.93, "share_of_exact_exchange": 0.255, "orbitals_of_the_edges_r2scan": {"valence": {"O 2p": 0.991}, "conduction": {"O 2s": 0.247, "O 2p": 0.21, "Sn 5s": 0.416, "Sr 5s": 0.06, "Ca 4s": 0.058}}, "gap_eV": {"r²SCAN": 3.109, "HSE06": 4.053, "dielectric-dependent hybrid": 4.832, "that hybrid with spin–orbit coupling": 4.836}, "structure_before_relaxing_A": {"symbols": ["O", "O", "O", "O", "O", "O", "O", "O", "O", "O", "O", "O", "Sn", "Sn", "Sn", "Sn", "Sr", "Ca", "Sr", "Ca"], "cell": [[5.586, 0.0, 0.0], [0.0, 5.586, 0.0], [0.0, 0.0, 8.062718]], "positions": [[1.25685, 1.53615, -0.201584], [4.04985, 1.25685, 0.201584], [1.53615, 4.32915, -0.201584], [4.32915, 4.04985, 0.201584], [0.279278, 0.0, 2.01568], [2.513722, 2.793, 2.01568], [1.25685, 1.53615, 4.232943], [4.04985, 1.25685, 3.829775], [1.53615, 4.32915, 4.232943], [4.32915, 4.04985, 3.829775], [-0.279278, 0.0, 6.047039], [3.072278, 2.793, 6.047039], [0.0, 0.0, 0.0], [2.793, 2.793, 0.0], [0.0, 0.0, 4.031359], [2.793, 2.793, 4.031359], [2.793, 0.0, 2.01568], [0.0, 2.793, 2.01568], [2.793, 0.0, 6.047039], [0.0, 2.793, 6.047039]]}, "structure_after_relaxing_A": {"symbols": ["O", "O", "O", "O", "O", "O", "O", "O", "O", "O", "O", "O", "Sn", "Sn", "Sn", "Sn", "Sr", "Ca", "Sr", "Ca"], "cell": [[5.586, 0.0, 0.0], [0.0, 5.586, 0.0], [0.0, 0.0, 8.098697]], "positions": [[1.113924, 1.675962, 7.691924], [3.925039, 1.137653, 0.269361], [1.660961, 4.448347, 7.829336], [4.472076, 3.910038, 0.406772], [0.382565, 0.23268, 2.024674], [2.296974, 2.813694, 2.024674], [1.113924, 1.675962, 4.456121], [3.925039, 1.137653, 3.779987], [1.660961, 4.448347, 4.318709], [4.472076, 3.910038, 3.642576], [5.203435, -0.23268, 6.074023], [3.289026, 2.772306, 6.074023], [0.0, 0.0, -0.0], [2.793, 2.793, -0.0], [0.0, 0.0, 4.049348], [2.793, 2.793, 4.049348], [2.831451, -0.198713, 2.024674], [-0.03452, 2.5759, 2.024674], [2.754549, 0.198713, 6.074023], [0.03452, 3.0101, 6.074023]]}}], "superlattice": {"thicknesses_A": {"Ba₀.₅Sr₀.₅TiO₃": 21.7, "Sr₀.₅Ca₀.₅SnO₃": 26.3}, "atoms_held": [1, 3, 6, 8, 11, 14, 17, 20, 23, 26, 29, 31, 34, 36, 39, 42, 45, 48, 51, 53, 56, 59, 63, 66, 70, 73, 76, 79, 82, 85, 89, 92, 95, 98, 102, 105, 108, 111, 115, 118], "structure_before_relaxing_A": {"symbols": ["O", "O", "O", "O", "O", "O", "O", "O", "O", "O", "O", "O", "O", "O", "O", "O", "O", "O", "O", "O", "O", "O", "O", "O", "O", "O", "O", "O", "O", "O", "O", "O", "O", "Ti", "Ti", "Ti", "Ti", "Ti", "Ti", "Ti", "Ti", "Ti", "Ti", "Ti", "Ba", "Ba", "Ba", "Sr", "Sr", "Sr", "Ba", "Ba", "Sr", "Sr", "Sr", "O", "O", "O", "O", "O", "O", "O", "O", "O", "O", "O", "O", "O", "O", "O", "O", "O", "O", "O", "O", "O", "O", "O", "O", "O", "O", "O", "O", "O", "O", "O", "O", "O", "O", "O", "O", "O", "O", "O", "Sn", "Sn", "Sn", "Sn", "Sn", "Sn", "Sn", "Sn", "Sn", "Sn", "Sn", "Sn", "Sn", "Sr", "Sr", "Sr", "Ca", "Ca", "Ca", "Sr", "Sr", "Sr", "Sr", "Ca", "Ca", "Ca"], "cell": [[5.586, 0.0, 0.0], [0.0, 5.586, 0.0], [0.0, 0.0, 48.041079]], "positions": [[1.375028, 1.418006, 48.040924], [1.375028, 1.418006, 7.898141], [1.375028, 1.418006, 15.796437], [4.211375, 1.418339, 7.898585], [4.211375, 1.418339, 15.796881], [1.374625, 4.167661, 48.04079], [1.374625, 4.167661, 7.898007], [1.374625, 4.167661, 15.796303], [4.210972, 4.167994, 7.898451], [4.210972, 4.167994, 15.796747], [0.000126, 5.585773, 1.974574], [0.000126, 5.585773, 9.87287], [0.000126, 5.585773, 17.771166], [2.79262, 2.793185, 1.974574], [2.79262, 2.793185, 9.87287], [2.79262, 2.793185, 17.771166], [1.375028, 1.418006, 3.949303], [1.375028, 1.418006, 11.847599], [1.375028, 1.418006, 19.745895], [4.211375, 1.418339, 3.948859], [4.211375, 1.418339, 11.847155], [4.211375, 1.418339, 19.745451], [1.374625, 4.167661, 3.949437], [1.374625, 4.167661, 11.847733], [1.374625, 4.167661, 19.746029], [4.210972, 4.167994, 3.948993], [4.210972, 4.167994, 11.847289], [4.210972, 4.167994, 19.745585], [5.585874, 0.000227, 5.923722], [5.585874, 0.000227, 13.822018], [2.79338, 2.792815, 5.923722], [2.79338, 2.792815, 13.822018], [2.79338, 2.792815, 21.720314], [0.0, 0.0, -0.0], [0.0, 0.0, 7.898296], [0.0, 0.0, 15.796592], [2.793, 2.793, 7.898296], [2.793, 2.793, 15.796592], [0.0, 0.0, 3.949148], [0.0, 0.0, 11.847444], [0.0, 0.0, 19.74574], [2.793, 2.793, 3.949148], [2.793, 2.793, 11.847444], [2.793, 2.793, 19.74574], [2.792958, 5.585923, 1.974574], [2.792958, 5.585923, 9.87287], [2.792958, 5.585923, 17.771166], [1.8e-05, 2.792976, 1.974574], [1.8e-05, 2.792976, 9.87287], [1.8e-05, 2.792976, 17.771166], [2.793042, 7.7e-05, 5.923722], [2.793042, 7.7e-05, 13.822018], [5.585982, 2.793024, 5.923722], [5.585982, 2.793024, 13.822018], [5.585982, 2.793024, 21.720314], [1.113924, 1.675962, 23.338215], [1.113924, 1.675962, 31.436912], [1.113924, 1.675962, 39.535609], [3.925039, 1.137653, 24.014349], [3.925039, 1.137653, 32.113046], [3.925039, 1.137653, 40.211743], [3.925039, 1.137653, 0.269361], [1.660961, 4.448347, 23.475627], [1.660961, 4.448347, 31.574324], [1.660961, 4.448347, 39.673021], [4.472076, 3.910038, 24.15176], [4.472076, 3.910038, 32.250457], [4.472076, 3.910038, 40.349154], [4.472076, 3.910038, 0.406772], [0.382565, 0.23268, 25.769662], [0.382565, 0.23268, 33.868359], [0.382565, 0.23268, 41.967056], [2.296974, 2.813694, 25.769662], [2.296974, 2.813694, 33.868359], [2.296974, 2.813694, 41.967056], [1.113924, 1.675962, 28.201109], [1.113924, 1.675962, 36.299806], [1.113924, 1.675962, 44.398503], [3.925039, 1.137653, 27.524975], [3.925039, 1.137653, 35.623672], [3.925039, 1.137653, 43.722369], [1.660961, 4.448347, 28.063697], [1.660961, 4.448347, 36.162394], [1.660961, 4.448347, 44.261091], [4.472076, 3.910038, 27.387564], [4.472076, 3.910038, 35.486261], [4.472076, 3.910038, 43.584958], [5.203435, 5.35332, 21.720314], [5.203435, 5.35332, 29.819011], [5.203435, 5.35332, 37.917708], [5.203435, 5.35332, 46.016405], [3.289026, 2.772306, 29.819011], [3.289026, 2.772306, 37.917708], [3.289026, 2.772306, 46.016405], [0.0, 0.0, 23.744988], [0.0, 0.0, 31.843685], [0.0, 0.0, 39.942382], [2.793, 2.793, 23.744988], [2.793, 2.793, 31.843685], [2.793, 2.793, 39.942382], [2.793, 2.793, 0.0], [0.0, 0.0, 27.794336], [0.0, 0.0, 35.893033], [0.0, 0.0, 43.99173], [2.793, 2.793, 27.794336], [2.793, 2.793, 35.893033], [2.793, 2.793, 43.99173], [2.831451, 5.387287, 25.769662], [2.831451, 5.387287, 33.868359], [2.831451, 5.387287, 41.967056], [5.55148, 2.5759, 25.769662], [5.55148, 2.5759, 33.868359], [5.55148, 2.5759, 41.967056], [2.754549, 0.198713, 21.720314], [2.754549, 0.198713, 29.819011], [2.754549, 0.198713, 37.917708], [2.754549, 0.198713, 46.016405], [0.03452, 3.0101, 29.819011], [0.03452, 3.0101, 37.917708], [0.03452, 3.0101, 46.016405]]}, "structure_after_relaxing_A": {"symbols": ["O", "O", "O", "O", "O", "O", "O", "O", "O", "O", "O", "O", "O", "O", "O", "O", "O", "O", "O", "O", "O", "O", "O", "O", "O", "O", "O", "O", "O", "O", "O", "O", "O", "Ti", "Ti", "Ti", "Ti", "Ti", "Ti", "Ti", "Ti", "Ti", "Ti", "Ti", "Ba", "Ba", "Ba", "Sr", "Sr", "Sr", "Ba", "Ba", "Sr", "Sr", "Sr", "O", "O", "O", "O", "O", "O", "O", "O", "O", "O", "O", "O", "O", "O", "O", "O", "O", "O", "O", "O", "O", "O", "O", "O", "O", "O", "O", "O", "O", "O", "O", "O", "O", "O", "O", "O", "O", "O", "O", "Sn", "Sn", "Sn", "Sn", "Sn", "Sn", "Sn", "Sn", "Sn", "Sn", "Sn", "Sn", "Sn", "Sr", "Sr", "Sr", "Ca", "Ca", "Ca", "Sr", "Sr", "Sr", "Sr", "Ca", "Ca", "Ca"], "cell": [[5.586, 0.0, 0.0], [0.0, 5.586, 0.0], [0.0, 0.0, 48.041079]], "positions": [[1.231204, 1.525653, 47.750318], [1.375028, 1.418006, 7.898141], [1.334518, 1.410955, 15.774088], [4.211375, 1.418339, 7.898585], [4.177762, 1.422409, 15.812895], [1.50943, 4.357531, 47.817973], [1.374625, 4.167661, 7.898007], [1.337019, 4.170278, 15.780413], [4.210972, 4.167994, 7.898451], [4.172032, 4.159045, 15.820839], [0.093842, 5.643499, 1.970966], [0.000126, 5.585773, 9.87287], [0.040503, 5.582853, 17.774268], [2.637131, 2.763558, 1.994554], [2.79262, 2.793185, 9.87287], [2.705447, 2.777329, 17.767403], [1.34883, 1.40445, 4.013213], [1.375028, 1.418006, 11.847599], [1.381366, 1.371088, 19.855922], [4.178008, 1.432364, 3.924867], [4.211375, 1.418339, 11.847155], [4.220511, 1.39037, 19.687003], [1.327972, 4.166708, 3.982096], [1.374625, 4.167661, 11.847733], [1.41265, 4.15686, 19.820403], [4.168387, 4.163718, 3.899877], [4.210972, 4.167994, 11.847289], [4.204857, 4.144701, 19.639911], [5.558647, -0.00664, 5.934162], [5.585874, 0.000227, 13.822018], [2.800821, 2.798872, 5.921887], [2.79338, 2.792815, 13.822018], [3.005904, 2.787832, 21.686243], [-0.02699, 0.006569, -0.089522], [0.0, 0.0, 7.898296], [0.064462, 0.021786, 15.796209], [2.793, 2.793, 7.898296], [2.851343, 2.810296, 15.801714], [0.07906, -0.007211, 3.927002], [0.0, 0.0, 11.847444], [-0.010696, 0.091379, 19.752031], [2.854712, 2.779371, 3.96499], [2.793, 2.793, 11.847444], [2.8203, 2.89052, 19.754212], [2.815212, 5.565693, 1.985133], [2.792958, 5.585923, 9.87287], [2.801611, 5.611382, 17.766911], [0.0282, 2.764308, 2.039352], [1.8e-05, 2.792976, 9.87287], [0.028328, 2.833747, 17.744852], [2.806915, -0.003936, 5.931424], [2.793042, 7.7e-05, 13.822018], [5.606621, 2.790208, 5.946103], [5.585982, 2.793024, 13.822018], [5.587308, 2.870704, 21.614825], [1.100104, 1.66856, 23.477739], [1.113924, 1.675962, 31.436912], [1.113793, 1.677601, 39.526829], [3.911306, 1.098607, 23.902116], [3.925039, 1.137653, 32.113046], [3.922551, 1.140663, 40.205818], [4.122793, 1.239063, 0.024159], [1.703393, 4.470953, 23.528311], [1.660961, 4.448347, 31.574324], [1.65892, 4.451085, 39.677899], [4.486514, 3.872454, 24.074777], [4.472076, 3.910038, 32.250457], [4.46878, 3.914673, 40.349613], [4.421979, 4.049943, 0.16597], [0.345573, 0.208859, 25.779092], [0.382565, 0.23268, 33.868359], [0.372104, 0.251218, 41.964336], [2.338226, 2.797211, 25.781366], [2.296974, 2.813694, 33.868359], [2.293758, 2.798495, 41.957514], [1.115234, 1.673745, 28.19269], [1.113924, 1.675962, 36.299806], [1.09174, 1.693735, 44.420521], [3.917379, 1.119491, 27.543001], [3.925039, 1.137653, 35.623672], [3.905036, 1.123713, 43.760903], [1.669226, 4.446077, 28.056303], [1.660961, 4.448347, 36.162394], [1.674004, 4.474284, 44.21315], [4.486352, 3.893492, 27.386963], [4.472076, 3.910038, 35.486261], [4.462226, 3.915497, 43.582078], [5.371405, 5.485288, 21.684708], [5.2061, 5.347065, 29.822088], [5.203435, 5.35332, 37.917708], [5.294943, 5.389227, 46.034728], [3.29198, 2.772215, 29.823515], [3.289026, 2.772306, 37.917708], [3.237395, 2.837183, 45.976443], [0.016704, -0.025902, 23.750213], [0.0, 0.0, 31.843685], [-0.001863, 0.005546, 39.940959], [2.77653, 2.769378, 23.75548], [2.793, 2.793, 31.843685], [2.791647, 2.794735, 39.936825], [2.817484, 2.813836, -0.06139], [-0.000897, -0.007919, 27.801309], [0.0, 0.0, 35.893033], [0.000845, 0.001288, 43.987863], [2.805538, 2.789694, 27.802465], [2.793, 2.793, 35.893033], [2.773236, 2.790495, 43.973221], [2.833212, 5.397917, 25.754], [2.831451, 5.387287, 33.868359], [2.831203, 5.391877, 41.967648], [5.586448, 2.572109, 25.75443], [5.55148, 2.5759, 33.868359], [5.546761, 2.589233, 41.969452], [2.786528, 0.092044, 21.635955], [2.754911, 0.196202, 29.818394], [2.754549, 0.198713, 37.917708], [2.766323, 0.137897, 46.028648], [0.038411, 3.005131, 29.816245], [0.03452, 3.0101, 37.917708], [0.007937, 2.967589, 46.120413]]}}, "run_times": ["r²SCAN relaxation of a strained layer in the DFT code, 4 runs (20 atoms): 30 to 104 s each on 16 vCPUs (Intel Xeon).", "r²SCAN bands and permittivity of a strained layer in the DFT code, 2 runs (20 atoms): 57 to 238 s each on 16 vCPUs (AMD EPYC, Intel Xeon).", "r²SCAN, HSE06, dielectric-dependent hybrid and spin–orbit levels of a strained layer in the DFT code, 2 runs (20 atoms): 173 to 288 s each on 16 vCPUs (AMD EPYC, Intel Xeon).", "r²SCAN relaxation of the superlattice (120 atoms): 451 s on 16 vCPUs (Intel Xeon)."]}